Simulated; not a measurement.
{"formula": "HfTe", "space_group": "P4/nmm", "property": "electric field gradients and quadrupole couplings", "method": {"name": "r²SCAN+rVV10", "program": "dft", "known_error": "In our tests on 74 crystals, 83 quadrupole couplings of various elements lay typically 10% from the measured ones, and within 25% four times in five, though small ones can be far off."}, "notes": ["The gradients are for atoms at rest. Vzz is the tensor's principal value of largest size. A coupling is the size of eQVzz/h, for the isotope's tabulated quadrupole moment Q (Stone, IAEA, INDC(NDS)-0833, 2021).", "Spin–orbit coupling is left out, which can move the gradients at and beside Hf and Te. In our tests it moved some heavy elements' by next to nothing, and Bi's in Bi₂Se₃ by over half."], "caution": "Some of these results are doubtful; see the notes after them.", "values": {"sites": {"Hf": {"Vzz_1e21_V_per_m2": 10.1, "asymmetry": 0.0, "Vzz_axis": "along c (towards a neighbouring Te)", "isotope": "177Hf", "quadrupole_coupling_size_MHz": 826, "highest_NQR_line_MHz": 177}, "Te": {"Vzz_1e21_V_per_m2": 12.1, "asymmetry": 0.0}}}, "structure": {"origin_choice": 2, "cell": {"a": 3.707, "c": 7.201}, "sites": [["Hf", "2c", 0.25, 0.25, 0.1197], ["Te", "2c", 0.25, 0.25, 0.6987]], "relaxed_in": "r²SCAN+rVV10", "starting_structure": "a calculated one from the Alexandria database"}, "ground_state": {"method": "r²SCAN+rVV10", "program": "dft", "energy_above_hull_meV_per_atom": 12, "magnetic_order": "none"}, "notes_on_the_results": {"notes": ["At Te, a coarser mesh of k-points may change the gradient by up to a quarter, or by 0.04 × 10²¹ V/m² where it is small.", "The remaining notes are on the crystal's structure and ground state.", "Only estimates put some other structures of this formula higher, so one may still be lower. They rest partly on a stored DFT result in the DFT code's r²SCAN+D4, shifted by a fit to the scale of the DFT code's r²SCAN+rVV10, and partly on a structure that a learned potential relaxed, and DFT didn't."]}, "run_times": {"this_property": ["r²SCAN+rVV10 single point with electric field gradients, 2 runs (4 atoms): 12 s (3,872 k-points) and 23 s (9,702 k-points) on 16 vCPUs (AMD EPYC)."]}}